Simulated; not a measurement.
{"formula": "Sc8Ge3BiTe4", "space_group": "R-3m", "property": "plasma frequency and Fermi velocity", "method": {"name": "r²SCAN", "program": "The DFT code and BoltzTraP2 26.3.1", "known_error": "In our tests on 28 metals, its plasma frequencies missed the measured ones by 13% in the median and were mostly too high, most of all in the magnets Fe and FeSn, at 1.7 and 2.6 times the measured."}, "notes": ["BoltzTraP2 interpolated the bands from 65 irreducible k-points. The sums over the Fermi surface are at 300 K, without spin–orbit coupling. The plasma frequency is Drude's, unscreened. All electrons are taken to have one mean free path λ, which isn't calculated. Correlations that make electrons heavier are left out."], "structure": {"cell": {"a": 8.142, "c": 20.195}, "sites": [["Sc", "6c", 0, 0, 0.2391], ["Sc", "18h", 0.1584, 0.8416, 0.0924], ["Ge", "9d", 0.5, 0, 0.5], ["Bi", "3b", 0, 0, 0.5], ["Te", "3a", 0, 0, 0], ["Te", "9e", 0.5, 0, 0]], "relaxed_in": "r²SCAN", "starting_structure": "a calculated one from the Alexandria database"}, "values": {"plasma_frequency_eV": 2.63, "rms_fermi_velocity_1e5_m_per_s": 5.64, "resistivity_times_mean_free_path_1e-16_ohm_m2": 40.5, "lowest_plasma_frequency_eV": 2.54, "highest_plasma_frequency_eV": 2.68, "resistivity_times_mean_free_path_along_best_axis_1e-16_ohm_m2": 39.6, "resistivity_times_mean_free_path_along_worst_axis_1e-16_ohm_m2": 42.5}, "ground_state": {"method": "r²SCAN", "program": "dft", "energy_above_hull_meV_per_atom": 19, "magnetic_order": "none"}, "notes_on_the_results": {"notes": ["The plasma frequency is 2.68 eV in the ab plane and 2.54 along c, with a root mean square of 2.63. On their own k-mesh, these sums have 0.20 states per eV and atom at the Fermi level.", "The resistivity times λ is 39.6 × 10⁻¹⁶ Ω m² in the ab plane and 42.5 along c, with a harmonic mean of 40.5."]}, "run_times": {"this_property": ["r²SCAN single point with band energies, 3 runs (16 atoms, 5×5×5 k-mesh): from 10 s (bands at 32 k-points) to 44 s (bands at 320 k-points) on 16 vCPUs (AMD EPYC), summing to 71 s.", "BoltzTraP2, band interpolation and Boltzmann transport, 2 runs (16 atoms): 2 s (5 bands, 32 irreducible k-points) and 2 s (7 bands, 65 irreducible k-points) on 4 vCPUs (Intel Xeon).", "Together these used 19 vCPU-minutes."]}}